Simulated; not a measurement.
{"series": "Ions by the loss of F from MF3(NCMe), in the gas", "what_changes": "the central atom, M", "about": "These values are gathered from the members' own records, and the series may have further members that aren't given here. A pair of members is compared in the methods that have both. The methods disagree on it if two put it in opposite orders, each by more than any stated margin, and it's otherwise too close to tell if one is within that margin. Signs are counted likewise. A percentage is null where the mean size is within the margin. Agreement between methods doesn't show that they're right.", "quantities": [{"quantity": "the threshold at 0 K of dissociative attachment, with the electron on what is lost, in eV", "methods_and_checks": ["A threshold is the least energy that an electron has to bring for the parts at rest, with no barrier or resonance calculated, and a negative one means that the step gives out energy. Single points in PySCF, in a triple-zeta basis with diffuse functions (quadruple zeta for CCSD(T)), on ωB97X-D3(BJ) structures, with a shared spin–orbit shift and, unless the value is vertical, zero-point energy. A member may never have been made. Each ion has the lowest form that any start reached. Other isomers weren't searched for, and may lie lower. Thresholds of attachment aren't checked against measurements."], "members": [{"member": "e⁻ + BF3(NCMe) → BF2(NCMe) + F⁻", "ωB97M-V": 2.55, "PBE0-D3(BJ)": 2.36, "r²SCAN-D4": 2.36, "B2GP-PLYP-D3(BJ)": 2.55, "CCSD(T)": 2.67}, {"member": "e⁻ + AlF3(NCMe) → AlF2(NCMe) + F⁻", "note": "AlF2(NCMe) has 1 further Al–C contact at a bonding distance (2.03 Å).", "ωB97M-V": 3.6, "PBE0-D3(BJ)": 3.43, "r²SCAN-D4": 3.46, "B2GP-PLYP-D3(BJ)": 3.66, "CCSD(T)": 3.74}, {"member": "e⁻ + GaF3(NCMe) → GaF2(NCMe) + F⁻", "ωB97M-V": 2.26, "PBE0-D3(BJ)": 2.24, "r²SCAN-D4": 2.26, "B2GP-PLYP-D3(BJ)": 2.32, "CCSD(T)": 2.42}, {"member": "e⁻ + InF3(NCMe) → InF2(NCMe) + F⁻", "ωB97M-V": 1.45, "PBE0-D3(BJ)": 1.4, "r²SCAN-D4": 1.39, "B2GP-PLYP-D3(BJ)": 1.42, "CCSD(T)": 1.54}], "agreement": {"margin": 0.05, "all methods": {"on_each_member's_sign": {"agree": 4, "disagree": 0}, "on_each_pair's_order": {"agree": 6, "disagree": 0}}, "PBE0-D3(BJ) against ωB97M-V": {"on_each_member's_sign": {"agree": 4, "disagree": 0}, "on_each_pair's_order": {"agree": 6, "disagree": 0}, "mean_difference": -0.107, "mean_absolute_difference_as_percent_of_the_mean_size": 4.4, "mean_absolute_difference_in_changes_between_members_as_percent_of_their_mean_size": 9.3}, "r²SCAN-D4 against ωB97M-V": {"on_each_member's_sign": {"agree": 4, "disagree": 0}, "on_each_pair's_order": {"agree": 6, "disagree": 0}, "mean_difference": -0.0975, "mean_absolute_difference_as_percent_of_the_mean_size": 4.0, "mean_absolute_difference_in_changes_between_members_as_percent_of_their_mean_size": 9.6}, "B2GP-PLYP-D3(BJ) against ωB97M-V": {"on_each_member's_sign": {"agree": 4, "disagree": 0}, "on_each_pair's_order": {"agree": 6, "disagree": 0}, "mean_difference": 0.0225, "mean_absolute_difference_as_percent_of_the_mean_size": 1.5, "mean_absolute_difference_in_changes_between_members_as_percent_of_their_mean_size": 4.9}, "CCSD(T) against ωB97M-V": {"on_each_member's_sign": {"agree": 4, "disagree": 0}, "on_each_pair's_order": {"agree": 6, "disagree": 0}, "mean_difference": 0.128, "mean_absolute_difference_as_percent_of_the_mean_size": 5.2, "mean_absolute_difference_in_changes_between_members_as_percent_of_their_mean_size": 3.4}}}, {"quantity": "the threshold at 0 K of dissociative ionisation, in eV", "methods_and_checks": ["A threshold is the least energy that an electron has to bring for the parts at rest, with no barrier or resonance calculated, and a negative one means that the step gives out energy. Single points in PySCF, in a triple-zeta basis with diffuse functions (quadruple zeta for CCSD(T)), on ωB97X-D3(BJ) structures, with a shared spin–orbit shift and, unless the value is vertical, zero-point energy. A member may never have been made. Each ion has the lowest form that any start reached. Other isomers weren't searched for, and may lie lower. The check that follows covers only the members that are marked as within it. On 16 measured thresholds of dissociative ionisation (of halomethanes, three hydrides and three carbonyls), ωB97M-V is off by a mean of 0.25 eV (2.1%), which passes the limit of 3% that was set beforehand, as do its trends."], "members": [{"member": "e⁻ + BF3(NCMe) → BF2(NCMe)⁺ + F + 2 e⁻", "ωB97M-V": 12.25, "PBE0-D3(BJ)": 12.13, "r²SCAN-D4": 12.22, "B2GP-PLYP-D3(BJ)": 12.26, "CCSD(T)": 12.39}, {"member": "e⁻ + AlF3(NCMe) → AlF2(NCMe)⁺ (rearranged) + F + 2 e⁻", "note": "AlF2(NCMe)⁺ has 1 stretched or broken Al–C bond (3.01 Å). So this value isn't comparable with an intact ion's.", "ωB97M-V": 12.89, "PBE0-D3(BJ)": 12.78, "r²SCAN-D4": 12.9, "B2GP-PLYP-D3(BJ)": 12.93, "CCSD(T)": 13.04}, {"member": "e⁻ + GaF3(NCMe) → GaF2(NCMe)⁺ + F + 2 e⁻", "ωB97M-V": 12.33, "PBE0-D3(BJ)": 12.2, "r²SCAN-D4": 12.36, "B2GP-PLYP-D3(BJ)": 12.38, "CCSD(T)": 12.49}, {"member": "e⁻ + InF3(NCMe) → InF2(NCMe)⁺ + F + 2 e⁻", "ωB97M-V": 11.89, "PBE0-D3(BJ)": 11.74, "r²SCAN-D4": 11.89, "B2GP-PLYP-D3(BJ)": 11.91, "CCSD(T)": 12.02}], "agreement": {"margin": 0.05, "all methods": {"on_each_member's_sign": {"agree": 4, "disagree": 0}, "on_each_pair's_order": {"agree": 6, "disagree": 0}}, "PBE0-D3(BJ) against ωB97M-V": {"on_each_member's_sign": {"agree": 4, "disagree": 0}, "on_each_pair's_order": {"agree": 6, "disagree": 0}, "mean_difference": -0.128, "mean_absolute_difference_as_percent_of_the_mean_size": 1.0, "mean_absolute_difference_in_changes_between_members_as_percent_of_their_mean_size": 4.2}, "r²SCAN-D4 against ωB97M-V": {"on_each_member's_sign": {"agree": 4, "disagree": 0}, "on_each_pair's_order": {"agree": 6, "disagree": 0}, "mean_difference": 0.0025, "mean_absolute_difference_as_percent_of_the_mean_size": 0.1, "mean_absolute_difference_in_changes_between_members_as_percent_of_their_mean_size": 6.2}, "B2GP-PLYP-D3(BJ) against ωB97M-V": {"on_each_member's_sign": {"agree": 4, "disagree": 0}, "on_each_pair's_order": {"agree": 6, "disagree": 0}, "mean_difference": 0.03, "mean_absolute_difference_as_percent_of_the_mean_size": 0.2, "mean_absolute_difference_in_changes_between_members_as_percent_of_their_mean_size": 4.5}, "CCSD(T) against ωB97M-V": {"on_each_member's_sign": {"agree": 4, "disagree": 0}, "on_each_pair's_order": {"agree": 6, "disagree": 0}, "mean_difference": 0.145, "mean_absolute_difference_as_percent_of_the_mean_size": 1.2, "mean_absolute_difference_in_changes_between_members_as_percent_of_their_mean_size": 3.2}}}, {"quantity": "the threshold at 0 K of dissociative attachment, with the electron on what remains, in eV", "methods_and_checks": ["A threshold is the least energy that an electron has to bring for the parts at rest, with no barrier or resonance calculated, and a negative one means that the step gives out energy. Single points in PySCF, in a triple-zeta basis with diffuse functions (quadruple zeta for CCSD(T)), on ωB97X-D3(BJ) structures, with a shared spin–orbit shift and, unless the value is vertical, zero-point energy. A member may never have been made. Each ion has the lowest form that any start reached. Other isomers weren't searched for, and may lie lower. Thresholds of attachment aren't checked against measurements."], "members": [{"member": "e⁻ + BF3(NCMe) → BF2(NCMe)⁻ (rearranged) + F", "note": "BF2(NCMe)⁻ has 1 new B–C contact at a bonding distance (1.53 Å). So this value isn't comparable with an intact ion's.", "ωB97M-V": 4.33, "PBE0-D3(BJ)": 4.15, "r²SCAN-D4": 4.32, "B2GP-PLYP-D3(BJ)": 4.47, "CCSD(T)": 4.43}, {"member": "e⁻ + AlF3(NCMe) → AlF2(NCMe)⁻ + F", "ωB97M-V": 5.09, "PBE0-D3(BJ)": 4.92, "r²SCAN-D4": 5.06, "B2GP-PLYP-D3(BJ)": 5.25, "CCSD(T)": 5.21}, {"member": "e⁻ + GaF3(NCMe) → GaF2(NCMe)⁻ (as loosely held pieces) + F", "note": "GaF2(NCMe)⁻ has 1 stretched or broken Ga–N bond (6.41 Å). Without the long bond, its pieces are GaF2 (Hirshfeld charge -0.86) and C2H3N (Hirshfeld charge -0.14). So this value isn't comparable with an intact ion's.", "ωB97M-V": 2.63, "PBE0-D3(BJ)": 2.65, "r²SCAN-D4": 2.8, "B2GP-PLYP-D3(BJ)": 2.86, "CCSD(T)": 2.88}, {"member": "e⁻ + InF3(NCMe) → InF2(NCMe)⁻ (as loosely held pieces) + F", "note": "InF2(NCMe)⁻ has 1 stretched or broken In–N bond (6.41 Å). Without the long bond, its pieces are InF2 (Hirshfeld charge -0.84) and C2H3N (Hirshfeld charge -0.16). So this value isn't comparable with an intact ion's.", "ωB97M-V": 1.62, "PBE0-D3(BJ)": 1.51, "r²SCAN-D4": 1.66, "B2GP-PLYP-D3(BJ)": 1.57, "CCSD(T)": 1.67}], "agreement": {"margin": 0.05, "all methods": {"on_each_member's_sign": {"agree": 4, "disagree": 0}, "on_each_pair's_order": {"agree": 6, "disagree": 0}}, "PBE0-D3(BJ) against ωB97M-V": {"on_each_member's_sign": {"agree": 4, "disagree": 0}, "on_each_pair's_order": {"agree": 6, "disagree": 0}, "mean_difference": -0.11, "mean_absolute_difference_as_percent_of_the_mean_size": 3.5, "mean_absolute_difference_in_changes_between_members_as_percent_of_their_mean_size": 5.5}, "r²SCAN-D4 against ωB97M-V": {"on_each_member's_sign": {"agree": 4, "disagree": 0}, "on_each_pair's_order": {"agree": 6, "disagree": 0}, "mean_difference": 0.0425, "mean_absolute_difference_as_percent_of_the_mean_size": 1.8, "mean_absolute_difference_in_changes_between_members_as_percent_of_their_mean_size": 5.4}, "B2GP-PLYP-D3(BJ) against ωB97M-V": {"on_each_member's_sign": {"agree": 4, "disagree": 0}, "on_each_pair's_order": {"agree": 6, "disagree": 0}, "mean_difference": 0.12, "mean_absolute_difference_as_percent_of_the_mean_size": 4.2, "mean_absolute_difference_in_changes_between_members_as_percent_of_their_mean_size": 7.1}, "CCSD(T) against ωB97M-V": {"on_each_member's_sign": {"agree": 4, "disagree": 0}, "on_each_pair's_order": {"agree": 6, "disagree": 0}, "mean_difference": 0.13, "mean_absolute_difference_as_percent_of_the_mean_size": 3.8, "mean_absolute_difference_in_changes_between_members_as_percent_of_their_mean_size": 5.1}}}]}